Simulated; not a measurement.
{"formula": "InAlF4", "space_group": "C2/c", "property": "refractive index and optical absorption", "method": {"name": "r²SCAN by independent particles, moved to HSE06's gap, without excitons, local fields, phonons or spin–orbit coupling", "program": "dft", "known_error": "In our tests on 54 crystals with direct gaps over 1.2 eV, it missed the refractive index measured below the gap by 3% on average, while Abbe numbers were about a quarter too high, and absorption near the edge was often only half the measured."}, "notes": ["The onsets share the error of HSE06's gap. In our tests on 31 oxides and halides of Zn, Cd, Ga, In, Ge, Sn or Sb, HSE06's gap was nearly always narrower than the measured one, by 0.55 eV on average.", "Coordinates of k are in the reciprocal axes of the conventional cell.", "The remaining notes are on the crystal's structure and ground state.", "The gap of a halide in r²SCAN is typically 25 to 35% too narrow, by our tests."], "structure": {"cell": {"a": 13.576, "b": 4.956, "c": 5.133, "beta": 111.31}, "sites": [["In", "4e", 0, 0.2401, 0.25], ["Al", "4c", 0.25, 0.25, 0], ["F", "8f", 0.1158, 0.3527, 0.8809], ["F", "8f", 0.219, 0.0267, 0.6956]], "relaxed_in": "r²SCAN", "starting_structure": "a calculated one from the Alexandria database"}, "values": {"refractive_index_at_long_wavelengths": 1.83, "electronic_permittivity": 3.33, "refractive_index_at_589_nm": 1.91, "refractive_index_at_589_nm_by_polarisation": {"perpendicular to the bc plane": 1.74, "along b": 1.92, "along c": 2.06}, "birefringence_at_long_wavelengths": 0.229, "birefringence_at_589_nm": 0.323, "abbe_number": 12, "onset_of_direct_absorption_at_1_per_μm_eV": 3.86, "onset_above_band_gap_eV": 0.66, "onset_of_direct_absorption_at_10_per_μm_eV": 3.93, "direct_absorption_at_589_nm_per_μm": 0, "efficiency_of_an_ideal_solar_cell_0.5_μm_thick_by_direct_absorption_percent": 0.1}, "ground_state": {"method": "r²SCAN", "program": "dft", "energy_above_hull_meV_per_atom": 22, "magnetic_order": "none"}, "notes_on_the_results": {"notes": ["Every transition is moved up by 0.49 eV, which makes the least direct gap 3.69 eV, as in HSE06. The band gap in HSE06 is 3.20 eV, and without phonons nothing is absorbed between the two.", "The transition across r²SCAN's least direct gap, at the zone-boundary point k = (1, 0, 0), is forbidden or nearly so: its Kane energy 2|p|²/m is under 0.01 eV. The first transition at that point whose mean Kane energy is 1 eV or more lies 0.23 eV higher.", "Some polarisation reaches 1 per μm at 3.85 eV, and at 5.79 eV all of them do, a spread of 1.94 eV. The first polarisation lies along c and the last perpendicular to the bc plane, 89° apart.", "Up to 11 eV, the mean ε₂, smoothed, has peaks of 7.0 at 4.2 eV, 5.0 at 6.8 eV and 1.2 at 8.8 eV.", "Sunlight (AM1.5G) offers 1.1 mA/cm² above the band gap of 3.20 eV, of which a film 500 nm thick on a mirror, with no reflection at its front, absorbs 0.0 by direct transitions. With only the radiative loss of a perfect absorber with that gap, a film's efficiency would be 0.1%. With so indirect a gap a real film also absorbs with a phonon's help, as silicon does, and could be far more efficient."]}, "run_times": {"this_property": ["HSE06 single point with band energies (12 atoms, 60 k-points, bands at 4 k-points): 19 s on 16 vCPUs (AMD EPYC).", "r²SCAN single point with independent-particle optics, 2 runs (12 atoms, 120 k-points): 21 s (1 k-point for the optics, 20 empty bands) and 8.5 min (36 empty bands) on 4 vCPUs (AMD EPYC).", "Together these used 40 vCPU-minutes."]}}